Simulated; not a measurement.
{"formula": "Ca4GdO(BO3)3", "space_group": "Cm", "property": "relaxed structure and ground state", "method": {"name": "B3LYP", "program": "dft", "in_general": "The crystal is relaxed with density functional theory in a plane-wave PAW code, using B3LYP, a hybrid functional that was fitted to molecules, with a fifth of exact exchange, with spin. DFT starts from a learned potential's guess (PET-MAD or PET-OMat) where that lies near the starting structure, and from the starting structure too where the guess goes far. A few collinear magnetic orders are tried wherever a moment survives, and the relaxation keeps the starting symmetry unless such an order lowers it. All this is at 0 K, for perfectly ordered crystals, without zero-point energy, spin–orbit coupling, a Hubbard U or long-range dispersion forces. Here r²SCAN relaxes each crystal first and searches its magnetic orders. B3LYP then relaxes it again on a coarser k-mesh, and its energy is corrected to the usual mesh by the change that r²SCAN shows between the two. In HSE06, where we tested it, that leaves an error of about 2 meV per atom in an insulator, and up to 20 in a metal. Where both functionals give a crystal no moments and a gap of over 0.15 eV, and r²SCAN shows that the coarser mesh displaces its structure, that is corrected in the same way."}, "structure": {"cell": {"a": 8.144, "b": 16.168, "c": 3.581, "beta": 101.29}, "sites": [["Ca", "4b", 0, 0.1131, 0], ["Ca", "4b", 0.1228, 0.3187, 0.3319], ["Gd", "2a", 0.3601, 0, 0.6771], ["B", "2a", 0.7346, 0, 0.3743], ["B", "4b", 0.3065, 0.1955, 0.7516], ["O", "2a", 0.1866, 0, 0.0957], ["O", "2a", 0.5615, 0, 0.2827], ["O", "4b", 0.1509, 0.1728, 0.5551], ["O", "4b", 0.3196, 0.4261, 0.4198], ["O", "4b", 0.3237, 0.2701, 0.9377], ["O", "4b", 0.4433, 0.1439, 0.7567]], "relaxed_in": "B3LYP", "starting_structure": "a measured one from the Crystallography Open Database", "before_relaxation": {"space_group": "Cm", "cell": {"a": 8.078, "b": 15.981, "c": 3.552, "beta": 101.26}, "sites": [["Ca", "4b", 0, 0.1127, 0], ["Ca", "4b", 0.1203, 0.3184, 0.3258], ["Gd", "2a", 0.3585, 0, 0.6737], ["B", "2a", 0.7347, 0, 0.3748], ["B", "4b", 0.3076, 0.1944, 0.7556], ["O", "2a", 0.1844, 0, 0.0949], ["O", "2a", 0.5609, 0, 0.2824], ["O", "4b", 0.151, 0.1724, 0.5591], ["O", "4b", 0.3196, 0.4254, 0.4227], ["O", "4b", 0.3275, 0.2684, 0.951], ["O", "4b", 0.4447, 0.143, 0.7518]]}}, "values": {"volume_Å3_per_atom": 12.85, "density_g_per_cm3": 3.66, "formation_energy_eV_per_atom": -3.274, "band_gap_eV": 6.38, "least_direct_gap_eV": 6.38, "magnetic_order": "antiferromagnetic", "net_spin_moment_μB_per_formula_unit": 0.0, "largest_atomic_spin_moment_μB": 6.84}, "measured": ["Measured at an unlisted temperature: a = 8.078 Å, b = 15.981 Å, c = 3.552 Å and β = 101.26° (Mougel et al., Journal of Materials Chemistry, 1998; COD 7209446). The relaxed volume is 2.8% larger. In the measured cell, the relaxed fractional coordinates put every atom within 0.06 Å of its measured place."], "notes_on_the_results": {"notes": ["Relaxed Ca₄GdO(BO₃)₃: space group Cm, 18 atoms in the primitive cell, 12.85 Å³ per atom, 3.66 g/cm³", "Neighbours: Ca1 has 6 O at 2.33 to 2.40 Å [CaO₆ octahedron, angles 80 to 101°]. Ca2 has 8 O (6 at 2.34 to 2.57 and 2 at 2.94 to 2.97 Å). Gd has 6 O at 2.25 to 2.45 Å [GdO₆ octahedron, angles 77 to 105°; 2 more O at 3.26 Å]. B1 and B2 have 3 O at 1.37 to 1.39 Å. O1 has 2 Gd at 2.25 and 2.28 Å and 2 Ca at 2.36 Å. O2 has 1 B at 1.38 Å and 2 Gd at 2.36 and 2.45 Å. O3 and O4 have 1 B at 1.37 Å and 3 Ca at 2.33 to 2.49 Å. O5 has 1 B at 1.37 Å and 4 Ca (3 at 2.36 to 2.57 and 1 at 2.94 Å). O6 has 1 B at 1.39 Å, 2 Ca at 2.36 and 2.38 Å and 1 Gd at 2.43 Å. The shortest Ca–B distance is 2.75 Å, Ca–Ca 3.58 Å, Gd–Gd 3.58 Å and Ca–Gd 3.82 Å.", "Formation energy: −3.274 eV per atom, from fcc Ca (space group Fm-3m), ferromagnetic hcp Gd (space group P6_3/mmc), α-rhombohedral B (space group R-3m) and O₂ molecules.", "Magnetism: antiferromagnetic, with no net moment. Spins are opposed in all of the Gd–Gd pairs at 3.58 Å. The moments within atomic spheres, whose radii are about 0.4 of each atom's shortest bond and so grow with it, are Gd ±6.84 μB. r²SCAN searched the magnetic orders from six collinear starts, and its best with opposed spins was then relaxed in B3LYP, as were parallel spins. In B3LYP it lies 1.2 meV per Gd below them. In r²SCAN itself, the best order with opposed spins lies 2.0 meV per Gd below parallel spins.", "r²SCAN had relaxed the crystal to 12.50 Å³ per atom.", "Band gap (B3LYP): 6.38 eV, direct. That is in the zone of the magnetic cell, which is twice as large as the crystal's primitive cell and folds its bands. On this structure r²SCAN's gap is 4.71 eV, and its least direct gap is 4.73 eV."]}, "run_times": {"this_calculation": ["r²SCAN single point, 6 runs (spin-polarised): from 29 s (18 atoms, 32 k-points, light settings) to 76 s (18 atoms, 48 k-points, light settings) on 4 vCPUs, summing to 5.8 min.", "r²SCAN single point, 10 runs (spin-polarised): from 10 s (36 atoms, 16 k-points, light settings) to 99 s (36 atoms, 90 k-points) on 16 vCPUs, summing to 6.2 min.", "r²SCAN relaxation (18 atoms, 48 k-points, spin-polarised, 7 steps): 54 s on 16 vCPUs (AMD EPYC).", "B3LYP single point, 4 runs (spin-polarised): from 87 s (18 atoms, 18 k-points) to 3.7 min (36 atoms, 9 k-points) on 16 vCPUs (AMD EPYC), summing to 9.9 min.", "PBEsol+U single point, 2 runs (spin-polarised): 9 s (18 atoms, 10 k-points) and 12 s (36 atoms, 6 k-points) on 4 vCPUs (AMD EPYC).", "B3LYP relaxation, 2 runs (spin-polarised): 20 min (36 atoms, 9 k-points, 9 steps) and 21 min (18 atoms, 18 k-points, 8 steps) on 16 vCPUs.", "r²SCAN single point with band energies, 2 runs (36 atoms, 90 k-points, spin-polarised): 64 s (bands at 28 k-points) and 2.7 min (bands at 67 k-points) on 16 vCPUs.", "B3LYP single point with band energies (36 atoms, 12 k-points, bands at 1 k-point, spin-polarised): 4.1 min on 16 vCPUs (AMD EPYC).", "Together these used 18 vCPU-hours."]}}